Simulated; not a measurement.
{"formula": "BaLa3Cr3TiO12", "space_group": "Pmmm", "property": "electric field gradients and quadrupole couplings", "method": {"name": "r²SCAN+U (U = 1 eV on Cr and 1.4 eV on Ti)", "program": "dft", "known_error": "In our tests on 74 crystals, none a known magnet or with a U, 83 quadrupole couplings lay typically 10% from the measured ones, but small ones can be far off, and in four salts with nearly degenerate d orbitals Fe's Mössbauer splittings were mostly 1.6 to 3 times too large."}, "notes": ["The gradients are for atoms at rest. Vzz is the tensor's principal value of largest size. A coupling is the size of eQVzz/h, for the isotope's tabulated quadrupole moment Q (Stone, IAEA, INDC(NDS)-0833, 2021). A site's number counts its element's sites in the structure's order.", "The gradients are those of the magnetic state, whose order, uneven filling of the orbitals or slight distortion can give a site a gradient or an asymmetry that the structure's symmetry forbids. Where it makes a site's atoms differ, the largest is given. An NQR line leaves out the hyperfine field of that order, which would split it.", "The remaining notes are on the crystal's structure and ground state.", "In our tests on oxides, the gap in r²SCAN with a U missed measured ones by 0.5 eV on average, and was about as often too wide as too narrow.", "r²SCAN+U can choose the wrong magnetic order, or give one to a crystal that really has none."], "caution": "Some of these results are doubtful; see the notes after them.", "values": {"sites": {"Ba": {"Vzz_1e21_V_per_m2": -3.33, "asymmetry": 0.45, "isotope": "137Ba", "quadrupole_coupling_size_MHz": 19.0, "highest_NQR_line_MHz": 9.83}, "La1": {"Vzz_1e21_V_per_m2": -7.44, "asymmetry": 0.15, "Vzz_axis": "along c (towards a neighbouring O)", "isotope": "139La", "quadrupole_coupling_size_MHz": 37.1, "highest_NQR_line_MHz": 7.93}, "La2": {"Vzz_1e21_V_per_m2": -2.3, "asymmetry": 0.11, "Vzz_axis": "along a", "isotope": "139La", "quadrupole_coupling_size_MHz": 11.4, "highest_NQR_line_MHz": 2.45}, "Cr1": {"Vzz_1e21_V_per_m2": 0.58, "asymmetry": 0.68, "isotope": "53Cr", "quadrupole_coupling_size_MHz": 2.12, "highest_NQR_line_MHz": 1.14}, "Cr2": {"Vzz_1e21_V_per_m2": -0.72, "asymmetry": 0.98, "isotope": "53Cr", "quadrupole_coupling_size_MHz": 2.62, "highest_NQR_line_MHz": 1.5}, "Ti": {"Vzz_1e21_V_per_m2": -1.54, "asymmetry": 0.41, "isotope": "49Ti", "quadrupole_coupling_size_MHz": 9.18, "highest_NQR_line_MHz": 1.93}, "O1": {"Vzz_1e21_V_per_m2": -2.0, "asymmetry": 0.47, "isotope": "17O", "quadrupole_coupling_size_MHz": 1.24, "highest_NQR_line_MHz": 0.356}, "O2": {"Vzz_1e21_V_per_m2": 3.57, "asymmetry": 0.11, "isotope": "17O", "quadrupole_coupling_size_MHz": 2.21, "highest_NQR_line_MHz": 0.661}, "O3": {"Vzz_1e21_V_per_m2": 4.25, "asymmetry": 0.37, "isotope": "17O", "quadrupole_coupling_size_MHz": 2.63, "highest_NQR_line_MHz": 0.769}, "O4": {"Vzz_1e21_V_per_m2": 3.85, "asymmetry": 0.03, "isotope": "17O", "quadrupole_coupling_size_MHz": 2.38, "highest_NQR_line_MHz": 0.714}, "O5": {"Vzz_1e21_V_per_m2": 2.76, "asymmetry": 0.31, "isotope": "17O", "quadrupole_coupling_size_MHz": 1.71, "highest_NQR_line_MHz": 0.502}}}, "structure": {"cell": {"a": 3.905, "b": 5.549, "c": 11.009}, "sites": [["Ba", "1a", 0, 0, 0], ["La", "1c", 0, 0, 0.5], ["La", "2r", 0, 0.5, 0.2565], ["Cr", "1h", 0.5, 0.5, 0.5], ["Cr", "2s", 0.5, 0, 0.2521], ["Ti", "1f", 0.5, 0.5, 0], ["O", "1e", 0, 0.5, 0], ["O", "1g", 0, 0.5, 0.5], ["O", "2q", 0, 0, 0.2608], ["O", "4v", 0.5, 0.2508, 0.376], ["O", "4v", 0.5, 0.2628, 0.1303]], "relaxed_in": "r²SCAN+U (U = 1 eV on Cr and 1.4 eV on Ti)", "starting_structure": "a calculated one from the Materials Project"}, "ground_state": {"method": "r²SCAN+U", "program": "dft", "energy_above_hull_meV_per_atom": 26, "magnetic_order": "antiferromagnetic"}, "notes_on_the_results": {"notes": ["Where the asymmetry is near 1, Vzz's sign and axis say little."]}, "run_times": {"this_property": ["r²SCAN+U single point with electric field gradients (40 atoms, 105 k-points, spin-polarised): 46 s on 16 vCPUs (AMD EPYC)."]}}